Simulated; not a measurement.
{"formula": "Ti5Pt4Au", "space_group": "P4/mmm", "property": "Mössbauer parameters", "of": {"nucleus": "197Au"}, "method": {"name": "r²SCAN", "program": "dft", "known_error": "Those of linear gold(I) were 11 to 38% too small, and those of square-planar gold(III) up to 1.9 mm/s off, most of all where the measured one is near zero. These runs use the DFT code's usual PAW data, as the ground state did."}, "notes": ["The hyperfine field rests on the calculated magnetic order, leaves out its orbital and dipolar parts, which can be as large, and isn't given as a value. It has hardly been tested at this nucleus, and may be several times off.", "Spin–orbit coupling is left out, which can move the gradients at and beside Pt and Au. In our tests it moved some heavy elements' by next to nothing, and Bi's in Bi₂Se₃ by over half.", "The gradients are those of the magnetic state, whose order, uneven filling of the orbitals or slight distortion can give a site a gradient or an asymmetry that the structure's symmetry forbids.", "The line was fitted to shifts from −1.47 to +2.45 mm/s, so one outside that range may be further off.", "The remaining notes are on the crystal's structure and ground state.", "r²SCAN can give a metal moments that are too large, or that the real one lacks, and can choose the wrong order."], "caution": "The crystal's structure or ground state is in some doubt; see the notes after the results.", "values": {"sites": {"Au": {"isomer_shift_mm_per_s": null, "quadrupole_splitting_mm_per_s": -1.89, "Vzz_1e21_V_per_m2": -17.8, "asymmetry": 0, "Vzz_axis": "along c", "contact_hyperfine_field_T": null}}}, "structure": {"cell": {"a": 2.829, "c": 19.555}, "sites": [["Ti", "1a", 0, 0, 0], ["Ti", "2g", 0, 0, 0.1975], ["Ti", "2g", 0, 0, 0.3941], ["Pt", "2h", 0.5, 0.5, 0.0985], ["Pt", "2h", 0.5, 0.5, 0.2964], ["Au", "1d", 0.5, 0.5, 0.5]], "relaxed_in": "r²SCAN", "starting_structure": "a calculated one from the Alexandria database"}, "ground_state": {"method": "r²SCAN", "program": "dft", "energy_above_hull_meV_per_atom": 27, "magnetic_order": "antiferromagnetic", "kind_of_order_is_decided_in_this_method": false}, "notes_on_the_results": {"notes": ["The parameters are for atoms at rest. Velocities are for the γ ray of 77.3 keV. The splitting has the sign of eQVzz, for the ground level's tabulated quadrupole moment Q of +547 mb (Stone, IAEA, INDC(NDS)-0833, 2021).", "At Au the isomer shift comes out as +4.21 mm/s.", "At Au, a coarser mesh of k-points changes the quadrupole splitting by 0.11 mm/s.", "At Au the calculation gives a contact hyperfine field of zero.", "By Löwdin's projections in the DFT code, Au's d orbitals hold 9.58 electrons, and dxy + dx²−y² − (dxz + dyz)/2 − dz² is +0.03, with z along the axis of Vzz. These counts move charge from anions to cations, so they compare only between sites with like neighbours, and to about 0.03 electron. A positive imbalance makes Vzz more positive, but uneven p orbitals, which aren't counted, often outweigh it.", "The isomer shift is against a source in Pt, from the density at the nucleus by a straight line that is fitted to the measured shifts of 12 sites. It misses those by nearly a fifth of their range, so the shift isn't given as a value.", "The remaining notes are on the crystal's structure and ground state.", "The magnetic order is undecided, since the lowest states are too close to rank with confidence."]}, "run_times": {"this_property": ["r²SCAN single point with electric field gradients (20 atoms, 648 k-points, spin-polarised): 5.6 min on 16 vCPUs (Intel Xeon).", "r²SCAN single point with electric field gradients on a coarser k-mesh as a check (20 atoms, 288 k-points, spin-polarised): 2.9 min on 4 vCPUs (Intel Xeon).", "r²SCAN single point (20 atoms, 338 k-points, spin-polarised): 1.7 min on 16 vCPUs (Intel Xeon).", "Together these used 2.2 vCPU-hours."]}}